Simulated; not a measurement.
{"formula": "RbBS3", "space_group": "P2_1/c", "property": "point defect", "of": {"defect": "S vacancy", "site": ["S", "4e", 0.31, 0.5972, 0.348]}, "method": {"name": "DD-RSH-CAM supercell at one k-point, with the atoms held where r²SCAN left them after a search in PBEsol, and corrected for its size", "program": "VASP 6.6.1, with our DFT code for the band gap and the permittivities, and pydefect 0.10.1 for the correction", "known_error": "Seven anion vacancies' levels were 0.2 eV from measured ones on average."}, "notes": ["Only the nearest neighbours are listed, so longer bonds may be left out.", "The remaining notes are on the crystal's structure and ground state.", "The gap in r²SCAN is typically 20 to 30% too narrow, by our tests."], "caution": "Some of these results are doubtful; see the notes after them.", "structure": {"cell": {"a": 7.128, "b": 11.925, "c": 5.83, "beta": 105.04}, "sites": [["Rb", "4e", 0.2412, 0.0802, 0.2976], ["B", "4e", 0.2084, 0.7317, 0.1839], ["S", "4e", 0.0557, 0.6962, 0.8731], ["S", "4e", 0.31, 0.5972, 0.348], ["S", "4e", 0.4337, 0.6772, 0.6689]], "relaxed_in": "r²SCAN", "starting_structure": "a measured one from the Crystallography Open Database"}, "values": {"host_band_gap_eV": 4.67, "stable_charges": null, "transition_levels": [{"charges": "0/-2", "above_valence_band_eV": null, "below_conduction_band_eV": null}]}, "ground_state": {"method": "r²SCAN", "program": "our DFT code", "energy_above_hull_meV_per_atom": 0, "magnetic_order": "none"}, "notes_on_the_results": {"notes": ["Charges from +2 to −2 were calculated, in a supercell of 60 atoms whose images lie 10.3 Å apart. There, at one mean-value k-point, away from Γ, VASP relaxed 16 defect structures with PBEsol, and then, with r²SCAN, the best at each charge that the defect held. A relaxation stops, often at its first step in the second functional, once it is predicted to gain under 4 meV more in the first or 8 meV in the second, and that gain is counted. One that runs out of steps may have up to 50 meV left. The size correction (after Kumagai and Oba) uses a static permittivity of 5.9 to 9.0 by axis. Of three sites it is on the one that is lowest at a charge of 0, by 0.00 and 2.72 eV in PBEsol. Its other charges were started only there, and on another site its levels may differ.", "VASP then ran DD-RSH-CAM on three of the defect's structures and on the perfect cell, with the atoms held. Those are the states that were stable in r²SCAN or might become so, and the hybrid hasn't tested any other charge. The valence-band top is the perfect cell's highest level, moved by r²SCAN's step from its k-point to the true top, and the gap of 4.7 eV is DD-RSH-CAM's by our DFT code. DD-RSH-CAM's share of exact exchange falls from 100% at short range to 27% at long range, which is the inverse of the crystal's electronic permittivity, and is half way between at 0.4 Å.", "The study in r²SCAN has these doubts. At a charge of −2, but for the move of the conduction-band bottom to HSE06's, electrons are bound hardly more deeply than in the perfect crystal, if at all, and may lie on the host. So that charge isn't counted. Whether a charge more negative than 0 is stable isn't known, since that turns on an energy that this method can't give. The hybrid ran only on its structures, so a level beside a charge of −2 isn't settled here either.", "As the Fermi level rises through the gap, the defect's charge seems to go from 0 to −2. (0/−2) isn't settled, and came out 3.20 eV above the valence-band top and 1.47 eV below the conduction-band bottom. It takes more than one electron at once (negative U), and there the charge −1 lies 0.14 eV higher. No positive state was found to be stable in the gap.", "Counting from the valence-band top, the study from r²SCAN's energies, in HSE06's gap of 3.5 eV, has (0/−2) at 2.40 eV. That puts (0/−2) 1.07 eV below HSE06's conduction-band bottom. Not all of that study's levels are settled.", "At a charge of 0, one S atom nearby moves 1.1 Å, to lie between two empty sites, and then has 2 B at 1.94 Å. At a charge of −2, one S atom nearby moves 1.2 Å, to lie between two empty sites, and then has 2 B at 1.94 Å, while one other S atom moves 0.9 Å towards the site."]}, "run_times": {"this_property": ["Our DFT code, r²SCAN DFPT permittivity and Born charges with their ground state (20 atoms, 40 k-points, further k-points of its own for the field's response): 20 s on 16 vCPUs (AMD EPYC).", "Our DFT code, RPA@r²SCAN dielectric matrix at one q-point with its ground state (20 atoms, 2 k-points, 1,997 empty bands, 150 eV screening cutoff): 2.2 min on 16 vCPUs (Intel Xeon).", "Our DFT code, DD-RSH-CAM single point (20 atoms, 24 k-points): 58 s on 32 vCPUs (AMD EPYC).", "Our DFT code, DD-RSH-CAM's screened stand-in single point with band energies (20 atoms, 24 k-points, bands at 4 k-points): 93 s on 32 vCPUs (Intel Xeon).", "Our DFT code, r²SCAN single point (20 atoms, 24 k-points): 10 s on 4 vCPUs (Intel Xeon).", "Our DFT code, HSE06 single point with band energies (20 atoms, 24 k-points, bands at 4 k-points): 93 s on 32 vCPUs (AMD EPYC).", "Our DFT code, r²SCAN single point with band energies (20 atoms, 40 k-points, bands at 4 k-points): 23 s on 4 vCPUs (AMD EPYC).", "Our DFT code, r²SCAN DFPT Γ-point phonons, permittivity and Born charges with their ground state (20 atoms, 40 k-points, further k-points of its own for the field's response): 43 s on 16 vCPUs (AMD EPYC).", "pydefect, finite-size charge corrections, 15 runs: 2 to 4 s each on 4 vCPUs (AMD EPYC), summing to 43 s.", "Its runs, timed or not, include those on the perfect crystal, and the semilocal search for the defect's structures."]}}